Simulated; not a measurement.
{"formula": "Ba4Ru3O10", "space_group": "Cmce", "property": "the elastic constants, and the bulk, shear and Young's moduli", "method": {"name": "small strains, starting from the crystal as relaxed in revPBE+D3", "program": "our DFT code", "run_in": "revPBE+D3", "as_run": ["Our DFT code strained the relaxed crystal, in revPBE+D3."], "in_general": "The cell is strained slightly along each independent direction, its atoms are relaxed, and the elastic constants are read from the stresses, in the ground state's own method and magnetic order. The moduli are Hill's means for a dense polycrystal at 0 K. They say how a perfect crystal gives at first, and nothing of when it yields or breaks. Our DFT code, VASP or ABINIT gives the forces and stresses, and our own scripts fit the constants to them. Outside our DFT code they also relax the atoms, and they correct VASP's stress for its cutoff."}, "notes": ["Our DFT code strained the relaxed crystal, in revPBE+D3."], "values": {"bulk_modulus_in_GPa": 101, "shear_modulus_in_GPa": 43, "Young's_modulus_in_GPa": 113}, "structure": {"cell": {"a": 5.771, "b": 13.267, "c": 13.113}, "sites": [["Ba", "8f", 0, 0.0361, 0.3614], ["Ba", "8f", 0, 0.2384, 0.1117], ["Ru", "4a", 0, 0, 0], ["Ru", "8f", 0, 0.1244, 0.8501], ["O", "8e", 0.25, 0.3773, 0.25], ["O", "8f", 0, 0.0353, 0.1532], ["O", "8f", 0, 0.2297, 0.3524], ["O", "16g", 0.2304, 0.1115, 0.965]], "relaxed_in": "revPBE+D3", "starting_structure": "a calculated one from the Materials Project"}, "notes_on_the_results": {"notes": ["Elastic constants in GPa (atoms relaxed under strains of about 1%, x along a and y in the plane of a and b): C₁₁ = 166, C₁₂ = 71.2, C₁₃ = 63.3, C₂₂ = 177, C₂₃ = 74.1, C₃₃ = 148, C₄₄ = 46.8, C₅₅ = 36.9, C₆₆ = 38.9.", "A polycrystal, by Hill's mean: bulk modulus 101 GPa, shear modulus 43.1 GPa, Young's modulus 113 GPa, Poisson's ratio 0.31."]}, "run_times": {"this_calculation": ["Our DFT code, revPBE+D3 relaxation in a fixed cell for the elastic constants, 7 runs (34 atoms, 500 k-points, spin-polarised): from 23 min (5 steps) to 90 min (9 steps) on 16 vCPUs, summing to 6.3 h.", "Our DFT code, revPBE+D3 single point for the elastic constants (34 atoms, 500 k-points, spin-polarised): 3.1 min on 16 vCPUs (AMD EPYC).", "Together these used 101 vCPU-hours."]}}